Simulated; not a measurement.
{"formula": "V2WPd", "space_group": "Cmmm", "property": "magnetic ground state among collinear orders", "method": {"name": "r²SCAN", "program": "dft", "known_error": "On metals of V to Ni other than oxides and halides in our tests, it told rightly whether a magnet has a net moment or is an antiferromagnet in 82 of 96, made strong magnets' net moments 14% too large on average, and gave moments to 13 of 22 that have no magnetic order. Its competing phases and elements may have used any of our builds. Put on one zero, their energies agreed within 0.13 meV per atom in nine of ten, but about one magnetic run in fifty ended in another state."}, "notes": ["The moments are spins alone, and a site's is that within a sphere whose radius is about 0.4 of its atom's shortest bond.", "The values with spin–orbit coupling rest on a further run, with no atom moved and the spins started along c. All the others leave it out.", "Plain r²SCAN's moments in the antiferromagnetic metals that we tested were about right where the measured ones are large, but 1 to 2 μB too high where those are about 2 μB or less. Plain r²SCAN also gives moments, small or large, to many metals that have no magnetic order."], "caution": "Some of these results are doubtful; see the notes after them.", "structure": {"cell": {"a": 3.179, "b": 4.278, "c": 8.525}, "sites": [["V", "4k", 0, 0, 0.2529], ["W", "2b", 0.5, 0, 0], ["Pd", "2c", 0.5, 0, 0.5]], "relaxed_in": "r²SCAN", "starting_structure": "a calculated one from the Alexandria database"}, "values": {"magnetic_order": "antiferromagnetic", "kind_of_order_is_decided_in_this_method": true, "net_moment_μB_per_formula_unit": 0.0, "site_moments_μB": {"V": [1.01, -1.01], "Pd": [0.03, -0.03]}, "with_spin_orbit": {"sizes_of_spin_moments_μB": {"V": 1.03}}, "without_it_on_the_same_k_points": {"sizes_of_spin_moments_μB": {"V": 1.05}}, "list_of_orders": [{"order": "the ground state's order (spins opposed in all of the V–V pairs at 2.66 Å, none at 4.28 Å and all at 4.30 Å)", "energy_meV_per_magnetic_atom": -5.7}, {"order": "spins opposed in all of the V–V pairs at 2.66 Å, none at 4.28 Å and none at 4.30 Å (0.5 μB on V)", "energy_meV_per_magnetic_atom": -1.8}, {"order": "no moments", "energy_meV_per_magnetic_atom": 0}]}, "ground_state": {"method": "r²SCAN", "program": "dft", "energy_above_hull_meV_per_atom": 66}, "notes_on_the_results": {"notes": ["By their coarse meshes of k-points, the list's energies can be several meV off.", "Spins are opposed in all of the V–V pairs at 2.66 Å and in none at 3.18 Å.", "This is the lowest state found from 14 collinear starts. The list's distances and energies, per V, are from rougher runs with fewer k-points, on the structure relaxed from parallel spins. With the two compared states relaxed and with the full k-points, this state lies 7.4 meV per V below the state without moments."]}}